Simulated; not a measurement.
{"formula": "La2AgAl4Ge3", "space_group": "P-4m2", "property": "electric field gradients and quadrupole couplings", "method": {"name": "r²SCAN", "program": "dft", "known_error": "In our tests on 74 crystals, 83 quadrupole couplings of various elements lay typically 10% from the measured ones, and within 25% four times in five, though small ones can be far off."}, "notes": ["The gradients are for atoms at rest. Vzz is the tensor's principal value of largest size. A coupling is the size of eQVzz/h, for the isotope's tabulated quadrupole moment Q (Stone, IAEA, INDC(NDS)-0833, 2021). A site's number counts its element's sites in the structure's order."], "caution": "Some of these results are doubtful; see the notes after them.", "values": {"sites": {"La": {"Vzz_1e21_V_per_m2": -3.83, "asymmetry": 0.29, "isotope": "139La", "quadrupole_coupling_size_MHz": 19.1, "highest_NQR_line_MHz": 4.05}, "Ag": {"Vzz_1e21_V_per_m2": -9.41, "asymmetry": 0.0}, "Al1": {"Vzz_1e21_V_per_m2": -0.74, "asymmetry": 0.0, "Vzz_axis": "along c", "isotope": "27Al", "quadrupole_coupling_size_MHz": 2.61, "highest_NQR_line_MHz": 0.783}, "Al2": {"Vzz_1e21_V_per_m2": -0.71, "asymmetry": 0.0, "Vzz_axis": "along c", "isotope": "27Al", "quadrupole_coupling_size_MHz": 2.51, "highest_NQR_line_MHz": 0.754}, "Al3": {"Vzz_1e21_V_per_m2": -1.84, "asymmetry": 0.07, "Vzz_axis": "at right angles to c", "isotope": "27Al", "quadrupole_coupling_size_MHz": 6.53, "highest_NQR_line_MHz": 1.96}, "Ge1": {"Vzz_1e21_V_per_m2": -4.46, "asymmetry": 0.0, "isotope": "73Ge", "quadrupole_coupling_size_MHz": 21.1, "highest_NQR_line_MHz": 3.52}, "Ge2": {"Vzz_1e21_V_per_m2": 3.23, "asymmetry": 0.05, "isotope": "73Ge", "quadrupole_coupling_size_MHz": 15.3, "highest_NQR_line_MHz": 2.55}}}, "structure": {"cell": {"a": 4.311, "c": 11.176}, "sites": [["La", "2g", 0, 0.5, 0.2462], ["Ag", "1a", 0, 0, 0], ["Al", "1c", 0.5, 0.5, 0.5], ["Al", "1d", 0, 0, 0.5], ["Al", "2g", 0, 0.5, 0.8697], ["Ge", "1b", 0.5, 0.5, 0], ["Ge", "2g", 0, 0.5, 0.6376]], "relaxed_in": "r²SCAN", "starting_structure": "a calculated one from the Alexandria database"}, "ground_state": {"method": "r²SCAN", "program": "dft", "energy_above_hull_meV_per_atom": 135, "magnetic_order": "none"}, "notes_on_the_results": {"notes": ["By Löwdin's projections, Al1's p orbital along the axis of Vzz holds 0.69 electrons, and the two across it 0.62 each on average; Al2's p orbital along the axis of Vzz holds 0.68 electrons, and the two across it 0.62 each on average; Al3's p orbital along the axis of Vzz holds 0.90 electrons, and the two across it 0.67 each on average. These counts move charge from anions to cations, so they compare only between sites with like neighbours, and to about 0.03 electron. In our tests such counts followed large changes of a gradient, but not always those of about 10%.", "At La, Ag, Ge1 and Ge2, a coarser mesh of k-points may change the gradient by up to a quarter, or by 0.04 × 10²¹ V/m² where it is small."]}, "run_times": {"this_property": ["r²SCAN single point with electric field gradients, 2 runs (10 atoms): 10 s (968 k-points) and 29 s (1,960 k-points) on 16 vCPUs.", "r²SCAN single point (10 atoms, 384 k-points): 67 s on 4 vCPUs (Intel Xeon).", "Together these used 15 vCPU-minutes."]}}